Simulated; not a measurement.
{"formula": "Sc4Zr3O12", "space_group": "P1", "property": "dielectric response", "method": {"name": "r²SCAN perturbation theory, at 0 K", "program": "dft", "known_error": "In our tests against measurements, in r²SCAN, electronic permittivities under 5, in transition metals' compounds, were typically 10% off (4 crystals), and static ones from 20 to 40 were 16% off (20, mostly measured at room temperature)."}, "notes": ["The indices and the reflectance, at normal incidence, hold well below the gap and above the vibrations, and the polarisability is by Clausius and Mossotti's relation. A single permittivity is a mean over directions, and the single index and the reflectance follow from the mean electronic permittivity. The principal indices are listed lowest first, and the birefringence is their spread.", "Tensors have x along a and y in the plane of a and b, and a Born tensor is that of the atom at its site's listed position, with a row for each direction of the field. An element's sites are numbered in the structure's order.", "The listed frequencies are harmonic, at Γ and transverse, with each degenerate set given once. Stability away from Γ wasn't calculated.", "The static permittivity is for a cell that keeps its shape, so it leaves out any part from a piezoelectric strain.", "The remaining notes are on the crystal's structure and ground state.", "The gap in r²SCAN is typically 20 to 30% too narrow, by our tests."], "structure": {"cell": {"a": 6.148, "b": 6.172, "c": 12.327, "alpha": 99.58, "beta": 99.46, "gamma": 99.53}, "sites": [["Sc", "1a", 0, 0, 0], ["Sc", "1a", -0.0036, 1.0004, 0.4964], ["Sc", "1a", 0.2786, 0.214, 0.3143], ["Sc", "1a", 0.4565, 0.7519, 0.9606], ["Sc", "1a", 0.5304, 0.2878, 0.0876], ["Sc", "1a", 0.5275, 0.2788, 0.5841], ["Sc", "1a", 0.7449, 0.9214, 0.7268], ["Sc", "1a", 0.816, 0.4629, 0.3524], ["Zr", "1a", 0.1322, 0.5998, 0.6533], ["Zr", "1a", 0.1349, 0.6007, 0.1558], ["Zr", "1a", 0.2754, 0.2128, 0.8136], ["Zr", "1a", 0.4465, 0.7428, 0.4632], ["Zr", "1a", 0.7478, 0.9195, 0.2256], ["Zr", "1a", 0.8236, 0.4719, 0.8517], ["O", "1a", 0.0364, 0.6647, 0.9961], ["O", "1a", 0.0547, 0.667, 0.4943], ["O", "1a", 0.0765, 0.9292, 0.2027], ["O", "1a", 0.08, 0.9204, 0.7092], ["O", "1a", 0.1988, 0.286, 0.1084], ["O", "1a", 0.1977, 0.2773, 0.617], ["O", "1a", 0.2158, 0.5406, 0.8192], ["O", "1a", 0.2352, 0.5471, 0.3163], ["O", "1a", 0.3167, 0.0249, 0.4445], ["O", "1a", 0.3166, 0.0271, 0.9418], ["O", "1a", 0.4545, 0.7101, 0.1262], ["O", "1a", 0.4558, 0.7009, 0.6283], ["O", "1a", 0.5606, 0.1808, 0.2462], ["O", "1a", 0.5592, 0.1841, 0.7476], ["O", "1a", 0.559, 0.4283, 0.4488], ["O", "1a", 0.5593, 0.4272, 0.9443], ["O", "1a", 0.707, 0.7851, 0.3674], ["O", "1a", 0.7129, 0.7837, 0.8648], ["O", "1a", 0.7196, 0.0301, 0.0673], ["O", "1a", 0.7156, 0.0203, 0.5669], ["O", "1a", 0.811, 0.5082, 0.6855], ["O", "1a", 0.81, 0.5276, 0.1884], ["O", "1a", 0.9563, 0.1883, 0.8686], ["O", "1a", 0.957, 0.1844, 0.3671]], "relaxed_in": "r²SCAN", "starting_structure": "a calculated one from the Materials Project"}, "values": {"static_permittivity": 24.9, "electronic_permittivity": 4.61, "ionic_permittivity": 20.3, "refractive_index": 2.15, "principal_refractive_indices": [2.123, 2.157, 2.16], "birefringence": 0.037, "reflectance_below_the_gap": 0.133, "electronic_polarisability_Å3_per_formula_unit": 29.1, "static_permittivity_tensor": [[25.1, -0.2, -0.5], [-0.2, 24.7, -0.8], [-0.5, -0.8, 24.8]], "electronic_permittivity_tensor": [[4.62, -0.04, -0.06], [-0.04, 4.61, -0.05], [-0.06, -0.05, 4.59]], "born_charges_e": [{"site": "Sc1", "mean": 3.92, "tensor": [[3.94, 0.42, -0.25], [0.53, 4.06, 0.05], [-0.24, 0.02, 3.76]]}, {"site": "Sc2", "mean": 3.85, "tensor": [[4.15, 0.25, -0.05], [0.26, 3.67, 0.08], [0.11, -0.19, 3.73]]}, {"site": "Sc3", "mean": 3.9, "tensor": [[4.11, 0.41, -0.04], [0.35, 3.99, 0.01], [-0.03, -0.07, 3.62]]}, {"site": "Sc4", "mean": 3.88, "tensor": [[3.78, -0.18, -0.23], [-0.25, 4.01, 0.32], [-0.04, 0.31, 3.86]]}, {"site": "Sc5", "mean": 3.87, "tensor": [[3.8, 0, 0.29], [-0.3, 3.69, -0.17], [0.28, -0.16, 4.13]]}, {"site": "Sc6", "mean": 3.84, "tensor": [[3.62, 0, 0.25], [-0.17, 3.78, -0.03], [0.23, -0.14, 4.13]]}, {"site": "Sc7", "mean": 3.91, "tensor": [[3.83, -0.11, 0.44], [-0.09, 3.77, -0.21], [0.34, -0.21, 4.13]]}, {"site": "Sc8", "mean": 3.85, "tensor": [[3.74, -0.08, -0.21], [-0.21, 4.05, 0.25], [0.01, 0.31, 3.75]]}, {"site": "Zr1", "mean": 5.55, "tensor": [[5.55, -0.45, -0.49], [-0.14, 5.86, -0.84], [-1.13, -0.51, 5.24]]}, {"site": "Zr2", "mean": 5.65, "tensor": [[5.94, -0.83, -0.31], [-0.21, 5.45, -0.63], [-0.54, -0.52, 5.57]]}, {"site": "Zr3", "mean": 5.17, "tensor": [[5.43, 0.41, -0.05], [0.4, 5.23, 0.03], [0.02, -0.22, 4.84]]}, {"site": "Zr4", "mean": 5.18, "tensor": [[4.97, -0.23, -0.27], [-0.23, 5.31, 0.33], [-0.19, 0.43, 5.26]]}, {"site": "Zr5", "mean": 5.15, "tensor": [[5.1, 0.01, 0.3], [-0.22, 4.94, -0.19], [0.34, -0.23, 5.4]]}, {"site": "Zr6", "mean": 5.15, "tensor": [[5.14, -0.26, -0.21], [-0.35, 5.2, 0.35], [-0.07, 0.48, 5.12]]}, {"site": "O1", "mean": -2.7, "tensor": [[-1.91, 0.15, -0.67], [0.07, -2.57, -0.08], [-0.62, -0.03, -3.61]]}, {"site": "O2", "mean": -2.59, "tensor": [[-2.15, 0.11, -0.39], [0.02, -2.48, 0.22], [-0.28, 0.33, -3.13]]}, {"site": "O3", "mean": -2.61, "tensor": [[-3.01, 0.18, 0.09], [0.19, -2.78, -0.52], [0.14, -0.61, -2.04]]}, {"site": "O4", "mean": -2.69, "tensor": [[-2.58, 0.09, 0], [0.08, -3.34, -0.97], [0.04, -0.96, -2.16]]}, {"site": "O5", "mean": -2.64, "tensor": [[-2.7, 0.24, 0.07], [0.33, -3.08, -0.65], [0.14, -0.75, -2.15]]}, {"site": "O6", "mean": -2.6, "tensor": [[-2.47, 0.26, 0.01], [0.32, -3.01, -0.42], [0.13, -0.49, -2.3]]}, {"site": "O7", "mean": -2.57, "tensor": [[-2.16, 0.26, -0.32], [0.21, -2.78, 0.16], [-0.2, 0.2, -2.78]]}, {"site": "O8", "mean": -2.68, "tensor": [[-1.88, 0.13, -0.65], [0.08, -2.54, -0.05], [-0.59, 0, -3.61]]}, {"site": "O9", "mean": -2.61, "tensor": [[-2.55, 0.45, -0.2], [0.51, -3.14, 0.25], [-0.1, 0.3, -2.14]]}, {"site": "O10", "mean": -2.63, "tensor": [[-2.41, 0.28, -0.18], [0.4, -2.99, 0.59], [-0.09, 0.64, -2.48]]}, {"site": "O11", "mean": -2.69, "tensor": [[-3.27, -0.88, -0.13], [-0.95, -2.15, 0.01], [-0.22, -0.03, -2.66]]}, {"site": "O12", "mean": -2.6, "tensor": [[-2.93, -0.69, 0.08], [-0.72, -2.04, 0.23], [0.09, 0.2, -2.82]]}, {"site": "O13", "mean": -2.6, "tensor": [[-3.0, 0.46, 0.33], [0.52, -2.42, 0], [0.24, -0.11, -2.37]]}, {"site": "O14", "mean": -2.61, "tensor": [[-3.3, 0.07, 0.36], [0.15, -2.13, -0.08], [0.27, -0.22, -2.41]]}, {"site": "O15", "mean": -2.61, "tensor": [[-2.34, 0.12, 0.4], [0.05, -2.87, 0.19], [0.33, 0.43, -2.63]]}, {"site": "O16", "mean": -2.59, "tensor": [[-2.59, -0.27, 0.4], [-0.38, -2.47, 0.12], [0.34, 0.25, -2.7]]}, {"site": "O17", "mean": -2.65, "tensor": [[-2.47, -0.25, 0.66], [-0.31, -2.54, 0.5], [0.58, 0.6, -2.95]]}, {"site": "O18", "mean": -2.61, "tensor": [[-2.35, 0.17, 0.41], [0.05, -2.85, 0.25], [0.36, 0.4, -2.64]]}, {"site": "O19", "mean": -2.59, "tensor": [[-2.84, 0.22, 0.39], [0.26, -2.26, 0.22], [0.19, 0.1, -2.68]]}, {"site": "O20", "mean": -2.57, "tensor": [[-2.95, 0.1, 0.21], [0.13, -2.26, -0.04], [0.07, -0.2, -2.52]]}, {"site": "O21", "mean": -2.62, "tensor": [[-2.92, -0.65, 0.16], [-0.67, -2.06, 0.21], [0.13, 0.16, -2.88]]}, {"site": "O22", "mean": -2.59, "tensor": [[-3.02, -0.38, 0.14], [-0.55, -2.33, 0.08], [0.03, -0.01, -2.44]]}, {"site": "O23", "mean": -2.66, "tensor": [[-2.85, 0.4, -0.05], [0.54, -3.04, 0.26], [0.05, 0.3, -2.07]]}, {"site": "O24", "mean": -2.56, "tensor": [[-2.45, 0.11, -0.27], [0.3, -2.85, 0.16], [-0.15, 0.2, -2.36]]}], "infrared_active_frequencies_cm-1": [98, 102, 110, 118, 124, 133, 134, 135, 141, 143, 144, 149, 157, 160, 167, 175, 179, 183, 187, 189, 190, 195, 204, 209, 224, 229, 234, 237, 242, 249, 252, 255, 256, 263, 277, 289, 290, 293, 297, 302, 307, 308, 314, 319, 323, 328, 333, 336, 339, 339, 342, 347, 351, 354, 356, 361, 362, 368, 370, 374, 376, 386, 391, 392, 395, 399, 401, 405, 410, 417, 422, 427, 429, 431, 435, 437, 438, 452, 454, 468, 478, 486, 493, 497, 499, 509, 518, 521, 529, 539, 541, 543, 552, 556, 561, 569, 574, 580, 591, 592, 612, 622, 627, 649, 660, 668, 692, 695, 712, 734, 759], "permittivity_that_each_adds": [0.1, 0.01, 0.04, 0.04, 0.28, 1.45, 0.71, 1.4, 0.93, 0.74, 0.45, 0.09, 0.15, 0.24, 0.33, 0.09, 0.21, 0.05, 0.27, 0.03, 0.12, 0.04, 0.17, 0.01, 0.04, 0.17, 0.02, 0.06, 0.06, 0.69, 0.6, 0.57, 0.1, 0.18, 0.01, 0.03, 0.04, 0.08, 0.01, 0.82, 1.16, 0.23, 0.01, 0.13, 0.07, 0.04, 0.01, 0.28, 0.31, 0.17, 0.06, 0.06, 0.03, 0.06, 0.08, 0.07, 0.02, 0.32, 0.93, 0.84, 0.1, 0.21, 0.32, 0.47, 0.12, 0.56, 0.58, 0.16, 0.17, 0.11, 0.08, 0.31, 0.02, 0.05, 0.05, 0.16, 0.08, 0.01, 0.01, 0.02, 0.01, 0.02, 0.02, 0.01, 0.0, 0.02, 0.01, 0.01, 0.01, 0.01, 0.0, 0.02, 0.0, 0.01, 0.0, 0.01, 0.0, 0.0, 0.01, 0.05, 0.01, 0.05, 0.05, 0.01, 0.0, 0.0, 0.0, 0.0, 0.0, 0.0, 0.0], "other_optical_frequencies_cm-1": [], "highest_polar_longitudinal_frequency_cm-1": 760}, "ground_state": {"method": "r²SCAN", "program": "dft", "energy_above_hull_meV_per_atom": 20, "magnetic_order": "none"}, "notes_on_the_results": {"notes": ["Of the 20.3 that the ions add to the mean permittivity, 1.45 comes from the vibration at 133 cm⁻¹ (kinetic energy 44% Zr, 39% O and 17% Sc). The lowest vibration that adds 0.1 or more is at 98 cm⁻¹ (51% Zr, 28% O and 22% Sc), and adds 0.10. The polar vibrations' mean frequency, weighted by what each adds and taken over inverse squares, is 199 cm⁻¹.", "The lowest optical vibration's kinetic energy is 51% Zr, 28% O and 22% Sc, and the highest one's 94% O."]}, "run_times": {"this_property": ["r²SCAN DFPT Γ-point phonons, permittivity and Born charges with their ground state (38 atoms, 24 k-points, further k-points of its own for the field's response): 4.7 min on 16 vCPUs (Intel Xeon)."]}}